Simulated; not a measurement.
{"material": "amorphous Al₀.₅Pr₀.₅O₁.₂₉N₀.₁₄ on 4H-SiC", "family": "amorphous insulators on GaN and silicon carbide", "design": {"channel": "4H-SiC", "host": "Al", "guest": "Pr", "share": 0.5, "nitrogen": 0.1}, "what": "one periodic stack of amorphous Al₀.₅Pr₀.₅O₁.₂₉N₀.₁₄ and 4H-SiC(0001), with two interfaces", "formula": "Al21Pr21C120H24N8O63Si120", "method": "Quenched from the melt with the learned potential PET-MAD, and partly relaxed in r²SCAN (our DFT code) with the channel's inner planes held. The barriers use this stack's line-up, HSE06 edges for the channel, and dielectric-dependent PBE0 edges for the vibrating glass. The channel is two mirrored halves, whose backs are capped with hydrogen and face each other across a gap.", "check_against_measurements": {"summary": "Barriers for holes were compared with 18 photoemission values from three groups, mostly of simple oxides on GaN. A change of insulator within one group's values was 0.63 eV off, against 1.03 eV for predicting no change, but among the metal oxides alone it was hardly better than predicting no change. Barriers for electrons failed the same check (1.6 eV off, no better than no change), and oxynitrides, the interface's own dipole and the other properties are unchecked.", "properties": {"barrier for holes": {"bar": "missed, with an error in a change of 0.63 eV, where 0.5 was allowed and predicting no change gives 1.03", "least_change_taken_as_resolved": "0.65 eV"}}, "failed": {"barrier for electrons": "an error in a change of 1.63 eV, against a bar of 0.50 and 1.60 for predicting no change"}}, "known_limit": "Against 12 measured cases on GaN and SiC, ten of this method's conduction edges were within about 0.8 eV, as often high as low. MgO's was about 3 eV too low, and that of an oxide of Al and Ti 1.5 eV too high. So a change in the barrier for electrons between insulators was no better than predicting none. Where our DFT code holds a lanthanide's 4f shell in the core, it uses pslibrary's PAW files with an added f projector. That projector was set by agreement with VASP, so a repeat in VASP isn't wholly independent.", "caveats": ["The learned potential treated Pr as La. DFT has Pr with its 4f shell in the core, so the edges leave out any 4f levels.", "By our own rule, a cell is partly crystallised if its cations' strongest Bragg peak is over half a perfect crystal's. Glassy ones have 0.15 to 0.4 of it, and some lie between.", "The hybrid's gaps of these glasses can miss those of real films by about 2 eV either way. Silica's is 9.9 eV against a measured 8.9 (Afanas'ev and Stesmans, 2000), and MgO's barriers on GaN are 2.3 eV for holes and 0.1 for electrons, against a measured 1.2 and 2.8 (Supardan and colleagues, 2019)."], "against_photoemission": "This very pair wasn't compared. In the check's Al₂O₃ on 4H-SiC, the insulator's conduction edge over the channel's valence edge is 0.82 eV below one group's measured value, and the barrier for holes is 0.71 eV above one group's measured value. In the check's Al₂Hf₂O₇ on 4H-SiC, the insulator's conduction edge over the channel's valence edge is 0.24 eV below one group's measured value, and the barrier for holes is 1.01 eV above one group's measured value. Nitrogen moves the valence edge, and this design may miss by another amount.", "quench_ps": 13.8, "partly_crystallised": false, "strongest_bragg_peak_of_the_cations": 0.229, "barriers_ev": {"electrons": 0.894, "holes": 1.098}, "r2scan_gap_at_one_k_point_ev": 2.685, "largest_force_left_ev_angstrom": 0.047, "structure_from_learned_potential": {"lattice_angstrom": [[9.228, 5.328, 0.0], [-9.228, 5.328, 0.0], [0.0, 0.0, 45.789]], "sites_fractional": [["Si", 0.9986, 0.5051, 0.5972], ["Si", 0.1627, 0.8403, 0.5987], ["Si", 0.9943, 0.0032, 0.5957], ["Si", 0.167, 0.3366, 0.6009], ["Si", 0.3304, 0.6699, 0.6007], ["Si", 0.3324, 0.168, 0.597], ["Si", 0.4956, 0.5034, 0.5983], ["Si", 0.6603, 0.8367, 0.5979], ["Si", 0.4999, 0.0056, 0.6002], ["Si", 0.6633, 0.3401, 0.5994], ["Si", 0.831, 0.6725, 0.5947], ["Si", 0.8336, 0.1761, 0.5988], ["C", 0.1651, 0.672, 0.5858], ["C", 0.3329, 0.002, 0.5848], ["C", 0.165, 0.1694, 0.5851], ["C", 0.3305, 0.5039, 0.5855], ["C", 0.4954, 0.8367, 0.5857], ["C", 0.4982, 0.3375, 0.5844], ["C", 0.6624, 0.6699, 0.5842], ["C", 0.8279, 0.0056, 0.5845], ["C", 0.6652, 0.1729, 0.5859], ["C", 0.8313, 0.5036, 0.5845], ["C", 0.9977, 0.8378, 0.5831], ["C", 0.0014, 0.339, 0.5849], ["Si", 0.167, 0.6676, 0.5439], ["Si", 0.3336, 0.0, 0.5436], ["Si", 0.1666, 0.1677, 0.5435], ["Si", 0.3325, 0.5006, 0.544], ["Si", 0.4988, 0.8338, 0.544], ["Si", 0.4999, 0.3339, 0.5433], ["Si", 0.6652, 0.6669, 0.5429], ["Si", 0.8319, 0.0012, 0.5432], ["Si", 0.6661, 0.1676, 0.544], ["Si", 0.8328, 0.4998, 0.543], ["Si", 0.0002, 0.8342, 0.5425], ["Si", 0.0007, 0.3343, 0.5436], ["C", 0.1667, 0.5, 0.5299], ["C", 0.3333, 0.8333, 0.5299], ["C", 0.1667, 1.0, 0.5299], ["C", 0.3333, 0.3333, 0.5299], ["C", 0.5, 0.6667, 0.5299], ["C", 0.5, 0.1667, 0.5299], ["C", 0.6667, 0.5, 0.5299], ["C", 0.8333, 0.8333, 0.5299], ["C", 0.6667, 1.0, 0.5299], ["C", 0.8333, 0.3333, 0.5299], ["C", 0.0, 0.6667, 0.5299], ["C", 0.0, 0.1667, 0.5299], ["Si", 0.1667, 0.5, 0.4885], ["Si", 0.3333, 0.8333, 0.4885], ["Si", 0.1667, 1.0, 0.4885], ["Si", 0.3333, 0.3333, 0.4885], ["Si", 0.5, 0.6667, 0.4885], ["Si", 0.5, 0.1667, 0.4885], ["Si", 0.6667, 0.5, 0.4885], ["Si", 0.8333, 0.8333, 0.4885], ["Si", 0.6667, 1.0, 0.4885], ["Si", 0.8333, 0.3333, 0.4885], ["Si", 0.0, 0.6667, 0.4885], ["Si", 0.0, 0.1667, 0.4885], ["C", 0.1667, 0.6667, 0.4747], ["C", 0.3333, 0.0, 0.4747], ["C", 0.1667, 0.1667, 0.4747], ["C", 0.3333, 0.5, 0.4747], ["C", 0.5, 0.8333, 0.4747], ["C", 0.5, 0.3333, 0.4747], ["C", 0.6667, 0.6667, 0.4747], ["C", 0.8333, 0.0, 0.4747], ["C", 0.6667, 0.1667, 0.4747], ["C", 0.8333, 0.5, 0.4747], ["C", 0.0, 0.8333, 0.4747], ["C", 0.0, 0.3333, 0.4747], ["Si", 0.1667, 0.6667, 0.4335], ["Si", 0.3333, 0.0, 0.4335], ["Si", 0.1667, 0.1667, 0.4335], ["Si", 0.3333, 0.5, 0.4335], ["Si", 0.5, 0.8333, 0.4335], ["Si", 0.5, 0.3333, 0.4335], ["Si", 0.6667, 0.6667, 0.4335], ["Si", 0.8333, 0.0, 0.4335], ["Si", 0.6667, 0.1667, 0.4335], ["Si", 0.8333, 0.5, 0.4335], ["Si", 0.0, 0.8333, 0.4335], ["Si", 0.0, 0.3333, 0.4335], ["C", 1.0, 0.5, 0.4199], ["C", 0.1667, 0.8333, 0.4199], ["C", 0.0, 0.0, 0.4199], ["C", 0.1667, 0.3333, 0.4199], ["C", 0.3333, 0.6667, 0.4199], ["C", 0.3333, 0.1667, 0.4199], ["C", 0.5, 0.5, 0.4199], ["C", 0.6667, 0.8333, 0.4199], ["C", 0.5, 1.0, 0.4199], ["C", 0.6667, 0.3333, 0.4199], ["C", 0.8333, 0.6667, 0.4199], ["C", 0.8333, 0.1667, 0.4199], ["Si", 1.0, 0.5, 0.3785], ["Si", 0.1667, 0.8333, 0.3785], ["Si", 0.0, 0.0, 0.3785], ["Si", 0.1667, 0.3333, 0.3785], ["Si", 0.3333, 0.6667, 0.3785], ["Si", 0.3333, 0.1667, 0.3785], ["Si", 0.5, 0.5, 0.3785], ["Si", 0.6667, 0.8333, 0.3785], ["Si", 0.5, 1.0, 0.3785], ["Si", 0.6667, 0.3333, 0.3785], ["Si", 0.8333, 0.6667, 0.3785], ["Si", 0.8333, 0.1667, 0.3785], ["C", 0.1667, 0.6667, 0.3648], ["C", 0.3333, 0.0, 0.3648], ["C", 0.1667, 0.1667, 0.3648], ["C", 0.3333, 0.5, 0.3648], ["C", 0.5, 0.8333, 0.3648], ["C", 0.5, 0.3333, 0.3648], ["C", 0.6667, 0.6667, 0.3648], ["C", 0.8333, 0.0, 0.3648], ["C", 0.6667, 0.1667, 0.3648], ["C", 0.8333, 0.5, 0.3648], ["C", 0.0, 0.8333, 0.3648], ["C", 0.0, 0.3333, 0.3648], ["H", 0.1667, 0.6667, 0.3414], ["H", 0.3333, 0.0, 0.3414], ["H", 0.1667, 0.1667, 0.3414], ["H", 0.3333, 0.5, 0.3414], ["H", 0.5, 0.8333, 0.3414], ["H", 0.5, 0.3333, 0.3414], ["H", 0.6667, 0.6667, 0.3414], ["H", 0.8333, 0.0, 0.3414], ["H", 0.6667, 0.1667, 0.3414], ["H", 0.8333, 0.5, 0.3414], ["H", 0.0, 0.8333, 0.3414], ["H", 0.0, 0.3333, 0.3414], ["Si", 0.0085, 0.501, 0.9988], ["Si", 0.165, 0.8288, 0.9981], ["Si", 0.0019, 0.0078, 0.9994], ["Si", 0.1719, 0.3374, 0.0036], ["Si", 0.337, 0.6656, 0.0014], ["Si", 0.3327, 0.1671, 0.9998], ["Si", 0.4988, 0.501, 0.0013], ["Si", 0.6692, 0.8349, 0.0004], ["Si", 0.4965, 0.9973, 0.9983], ["Si", 0.6656, 0.3344, 0.9988], ["Si", 0.8314, 0.6666, 0.9995], ["Si", 0.8352, 0.1691, 0.9996], ["C", 0.1688, 0.6673, 0.0136], ["C", 0.3309, 0.9977, 0.0126], ["C", 0.1677, 0.1675, 0.0144], ["C", 0.3361, 0.5015, 0.0158], ["C", 0.5017, 0.8352, 0.0136], ["C", 0.5008, 0.3333, 0.0137], ["C", 0.6678, 0.6673, 0.0143], ["C", 0.8352, 0.0032, 0.0136], ["C", 0.6656, 0.1669, 0.0116], ["C", 0.837, 0.5005, 0.0118], ["C", 0.9998, 0.836, 0.0113], ["C", 0.0008, 0.3341, 0.0144], ["Si", 0.1668, 0.6669, 0.0549], ["Si", 0.3328, 0.999, 0.0544], ["Si", 0.1666, 0.1662, 0.0555], ["Si", 0.3341, 0.5005, 0.0562], ["Si", 0.5002, 0.834, 0.0549], ["Si", 0.5003, 0.3331, 0.055], ["Si", 0.667, 0.6668, 0.0552], ["Si", 0.8339, 0.0009, 0.055], ["Si", 0.6662, 0.1667, 0.0543], ["Si", 0.834, 0.4999, 0.0543], ["Si", 0.9999, 0.834, 0.0543], ["Si", 0.9997, 0.3336, 0.0554], ["C", 0.1667, 0.5, 0.0686], ["C", 0.3333, 0.8333, 0.0686], ["C", 0.1667, 1.0, 0.0686], ["C", 0.3333, 0.3333, 0.0686], ["C", 0.5, 0.6667, 0.0686], ["C", 0.5, 0.1667, 0.0686], ["C", 0.6667, 0.5, 0.0686], ["C", 0.8333, 0.8333, 0.0686], ["C", 0.6667, 1.0, 0.0686], ["C", 0.8333, 0.3333, 0.0686], ["C", 0.0, 0.6667, 0.0686], ["C", 0.0, 0.1667, 0.0686], ["Si", 0.1667, 0.5, 0.11], ["Si", 0.3333, 0.8333, 0.11], ["Si", 0.1667, 1.0, 0.11], ["Si", 0.3333, 0.3333, 0.11], ["Si", 0.5, 0.6667, 0.11], ["Si", 0.5, 0.1667, 0.11], ["Si", 0.6667, 0.5, 0.11], ["Si", 0.8333, 0.8333, 0.11], ["Si", 0.6667, 1.0, 0.11], ["Si", 0.8333, 0.3333, 0.11], ["Si", 0.0, 0.6667, 0.11], ["Si", 0.0, 0.1667, 0.11], ["C", 0.1667, 0.6667, 0.1238], ["C", 0.3333, 0.0, 0.1238], ["C", 0.1667, 0.1667, 0.1238], ["C", 0.3333, 0.5, 0.1238], ["C", 0.5, 0.8333, 0.1238], ["C", 0.5, 0.3333, 0.1238], ["C", 0.6667, 0.6667, 0.1238], ["C", 0.8333, 0.0, 0.1238], ["C", 0.6667, 0.1667, 0.1238], ["C", 0.8333, 0.5, 0.1238], ["C", 0.0, 0.8333, 0.1238], ["C", 0.0, 0.3333, 0.1238], ["Si", 0.1667, 0.6667, 0.165], ["Si", 0.3333, 0.0, 0.165], ["Si", 0.1667, 0.1667, 0.165], ["Si", 0.3333, 0.5, 0.165], ["Si", 0.5, 0.8333, 0.165], ["Si", 0.5, 0.3333, 0.165], ["Si", 0.6667, 0.6667, 0.165], ["Si", 0.8333, 0.0, 0.165], ["Si", 0.6667, 0.1667, 0.165], ["Si", 0.8333, 0.5, 0.165], ["Si", 0.0, 0.8333, 0.165], ["Si", 0.0, 0.3333, 0.165], ["C", 1.0, 0.5, 0.1786], ["C", 0.1667, 0.8333, 0.1786], ["C", 0.0, 0.0, 0.1786], ["C", 0.1667, 0.3333, 0.1786], ["C", 0.3333, 0.6667, 0.1786], ["C", 0.3333, 0.1667, 0.1786], ["C", 0.5, 0.5, 0.1786], ["C", 0.6667, 0.8333, 0.1786], ["C", 0.5, 1.0, 0.1786], ["C", 0.6667, 0.3333, 0.1786], ["C", 0.8333, 0.6667, 0.1786], ["C", 0.8333, 0.1667, 0.1786], ["Si", 1.0, 0.5, 0.22], ["Si", 0.1667, 0.8333, 0.22], ["Si", 0.0, 0.0, 0.22], ["Si", 0.1667, 0.3333, 0.22], ["Si", 0.3333, 0.6667, 0.22], ["Si", 0.3333, 0.1667, 0.22], ["Si", 0.5, 0.5, 0.22], ["Si", 0.6667, 0.8333, 0.22], ["Si", 0.5, 1.0, 0.22], ["Si", 0.6667, 0.3333, 0.22], ["Si", 0.8333, 0.6667, 0.22], ["Si", 0.8333, 0.1667, 0.22], ["C", 0.1667, 0.6667, 0.2337], ["C", 0.3333, 0.0, 0.2337], ["C", 0.1667, 0.1667, 0.2337], ["C", 0.3333, 0.5, 0.2337], ["C", 0.5, 0.8333, 0.2337], ["C", 0.5, 0.3333, 0.2337], ["C", 0.6667, 0.6667, 0.2337], ["C", 0.8333, 0.0, 0.2337], ["C", 0.6667, 0.1667, 0.2337], ["C", 0.8333, 0.5, 0.2337], ["C", 0.0, 0.8333, 0.2337], ["C", 0.0, 0.3333, 0.2337], ["H", 0.1667, 0.6667, 0.2571], ["H", 0.3333, 0.0, 0.2571], ["H", 0.1667, 0.1667, 0.2571], ["H", 0.3333, 0.5, 0.2571], ["H", 0.5, 0.8333, 0.2571], ["H", 0.5, 0.3333, 0.2571], ["H", 0.6667, 0.6667, 0.2571], ["H", 0.8333, 0.0, 0.2571], ["H", 0.6667, 0.1667, 0.2571], ["H", 0.8333, 0.5, 0.2571], ["H", 0.0, 0.8333, 0.2571], ["H", 0.0, 0.3333, 0.2571], ["O", 0.3282, 0.6712, 0.6365], ["Pr", 0.2112, 0.9813, 0.86], ["O", 0.6646, 0.827, 0.6337], ["Pr", 0.2781, 0.6014, 0.777], ["O", 0.4462, 0.4696, 0.8101], ["Al", 0.8348, 0.5289, 0.6486], ["O", 0.0543, 0.0487, 0.8913], ["O", 0.4982, 0.0162, 0.7031], ["O", 0.5843, 0.6673, 0.8605], ["O", 0.0086, 0.6159, 0.9094], ["O", 0.7941, 0.0818, 0.6912], ["O", 0.8561, 0.5709, 0.6854], ["Pr", 0.0693, 0.6173, 0.7184], ["O", 0.8899, 0.7465, 0.7357], ["O", 0.3448, 0.1749, 0.6328], ["O", 0.6336, 0.495, 0.9122], ["Pr", 0.5403, 0.8428, 0.9301], ["Pr", 0.9432, 0.2148, 0.7301], ["O", 0.947, 0.1758, 0.8584], ["O", 0.7066, 0.2847, 0.7269], ["O", 0.1475, 0.8075, 0.9623], ["Pr", 0.6798, 0.1892, 0.6738], ["N", 0.4367, 0.1143, 0.7617], ["O", 0.6151, 0.0341, 0.8418], ["O", 0.9941, 0.5897, 0.8347], ["Pr", 0.8501, 0.3631, 0.9216], ["O", 0.1778, 0.4547, 0.8194], ["O", 0.2676, 0.6509, 0.9174], ["Al", 0.4288, 0.8979, 0.8336], ["O", 0.2015, 0.7671, 0.7653], ["O", 0.7347, 0.4929, 0.7723], ["N", 0.0823, 0.1056, 0.7175], ["O", 0.8472, 0.2034, 0.6346], ["Pr", 0.6704, 0.9359, 0.7895], ["Pr", 0.5785, 0.5703, 0.7572], ["Al", 0.7968, 0.6823, 0.702], ["O", 0.3288, 0.1677, 0.9646], ["O", 0.3377, 0.6468, 0.9662], ["O", 0.8324, 0.6792, 0.6316], ["Pr", 0.5248, 0.2519, 0.8112], ["O", 0.8137, 0.6535, 0.9631], ["Al", 0.0085, 0.3501, 0.6508], ["Pr", 0.1724, 0.5752, 0.8683], ["O", 0.6764, 0.8397, 0.9652], ["O", 0.2205, 0.9112, 0.9107], ["O", 0.979, 0.498, 0.6346], ["O", 0.4874, 0.4916, 0.6345], ["Pr", 0.9398, 0.7069, 0.7936], ["O", 0.3247, 0.4346, 0.7474], ["Al", 0.0201, 0.2024, 0.9491], ["Pr", 0.9608, 0.8462, 0.9266], ["Al", 0.4818, 0.3351, 0.6498], ["O", 0.8513, 0.8426, 0.6826], ["O", 0.8554, 0.1821, 0.9635], ["Pr", 0.831, 0.9307, 0.858], ["O", 0.1507, 0.8922, 0.7034], ["O", 0.3919, 0.2993, 0.6838], ["O", 0.0081, 0.0363, 0.9625], ["Al", 0.5676, 0.1084, 0.738], ["O", 0.3369, 0.977, 0.8146], ["N", 0.99, 0.4521, 0.7564], ["N", 0.1599, 0.3342, 0.6382], ["O", 0.6611, 0.3489, 0.9618], ["Al", 0.6058, 0.5994, 0.8275], ["N", 0.0656, 0.3256, 0.9171], ["O", 0.5356, 0.7544, 0.7545], ["N", 0.7953, 0.3465, 0.8686], ["O", 0.0327, 0.3975, 0.6879], ["O", 0.9701, 0.9832, 0.6312], ["Al", 0.1687, 0.7396, 0.9279], ["O", 0.2334, 0.1953, 0.8158], ["Al", 0.048, 0.9262, 0.7318], ["Pr", 0.3172, 0.2253, 0.7357], ["O", 0.5072, 0.0128, 0.6361], ["Al", 0.6473, 0.505, 0.9496], ["Al", 0.6328, 0.1621, 0.8707], ["O", 0.6855, 0.037, 0.7457], ["Pr", 0.92, 0.3092, 0.8209], ["N", 0.1149, 0.9707, 0.7701], ["Al", 0.1925, 0.4981, 0.9447], ["Al", 0.2766, 0.367, 0.8291], ["Pr", 0.3318, 0.5067, 0.6748], ["Al", 0.8354, 0.5301, 0.8572], ["O", 0.4418, 0.7799, 0.8098], ["O", 0.7348, 0.8138, 0.9068], ["O", 0.3094, 0.8129, 0.8621], ["Pr", 0.432, 0.1291, 0.9271], ["O", 0.175, 0.3444, 0.9675], ["O", 0.8499, 0.692, 0.8744], ["O", 0.6109, 0.619, 0.706], ["O", 0.6916, 0.4971, 0.833], ["O", 0.4881, 0.9906, 0.9623], ["Pr", 0.6122, 0.8576, 0.708], ["Al", 0.278, 0.9516, 0.7763], ["Al", 0.0881, 0.2325, 0.8849], ["O", 0.319, 0.6876, 0.6999], ["O", 0.0044, 0.9212, 0.8276], ["Al", 0.793, 0.3744, 0.7605], ["O", 0.0349, 0.4995, 0.9628], ["N", 0.6638, 0.3649, 0.6376], ["Pr", 0.1359, 0.075, 0.6696], ["O", 0.4609, 0.1561, 0.8663], ["O", 0.5015, 0.5028, 0.9658], ["O", 0.7234, 0.2455, 0.7903], ["O", 0.9345, 0.1075, 0.7927], ["O", 0.154, 0.8525, 0.6338], ["Al", 0.0699, 0.0596, 0.7994], ["Pr", 0.3128, 0.8571, 0.6686], ["Al", 0.6771, 0.6418, 0.8894], ["O", 0.2485, 0.3601, 0.867], ["O", 0.626, 0.0959, 0.9067], ["O", 0.7164, 0.7367, 0.802], ["Al", 0.8186, 0.8312, 0.6463]]}, "structure_after_r2scan": {"lattice_angstrom": [[9.228, 5.328, 0.0], [-9.228, 5.328, 0.0], [0.0, 0.0, 45.789]], "sites_fractional": [["Si", 0.9984, 0.5011, 0.5973], ["Si", 0.1629, 0.8372, 0.5995], ["Si", 0.9939, 0.9991, 0.5965], ["Si", 0.1664, 0.3321, 0.6006], ["Si", 0.3307, 0.6659, 0.6007], ["Si", 0.3314, 0.1641, 0.5973], ["Si", 0.4957, 0.4993, 0.5986], ["Si", 0.6609, 0.8325, 0.5986], ["Si", 0.4993, 0.0014, 0.6004], ["Si", 0.6626, 0.3346, 0.5999], ["Si", 0.831, 0.6685, 0.5954], ["Si", 0.8324, 0.1711, 0.5986], ["C", 0.165, 0.6688, 0.5861], ["C", 0.3325, 0.9988, 0.585], ["C", 0.1642, 0.1653, 0.5851], ["C", 0.331, 0.5005, 0.5856], ["C", 0.4962, 0.8334, 0.586], ["C", 0.4979, 0.3338, 0.5846], ["C", 0.6626, 0.6661, 0.5845], ["C", 0.828, 0.0017, 0.5847], ["C", 0.6645, 0.1686, 0.5859], ["C", 0.8309, 0.5001, 0.5848], ["C", 0.9976, 0.8343, 0.5836], ["C", 0.0006, 0.3353, 0.5848], ["Si", 0.1669, 0.6672, 0.5441], ["Si", 0.3334, 0.9993, 0.5438], ["Si", 0.1663, 0.1667, 0.5436], ["Si", 0.3327, 0.5, 0.5441], ["Si", 0.4991, 0.8333, 0.5442], ["Si", 0.4999, 0.3333, 0.5435], ["Si", 0.6652, 0.6663, 0.5433], ["Si", 0.8319, 0.0004, 0.5435], ["Si", 0.6658, 0.1668, 0.5441], ["Si", 0.8326, 0.4993, 0.5432], ["Si", 0.0003, 0.8336, 0.5429], ["Si", 0.0007, 0.3338, 0.5436], ["C", 0.1667, 0.5, 0.5299], ["C", 0.3333, 0.8333, 0.5299], ["C", 0.1667, 1.0, 0.5299], ["C", 0.3333, 0.3333, 0.5299], ["C", 0.5, 0.6667, 0.5299], ["C", 0.5, 0.1667, 0.5299], ["C", 0.6667, 0.5, 0.5299], ["C", 0.8333, 0.8333, 0.5299], ["C", 0.6667, 1.0, 0.5299], ["C", 0.8333, 0.3333, 0.5299], ["C", 0.0, 0.6667, 0.5299], ["C", 0.0, 0.1667, 0.5299], ["Si", 0.1667, 0.5, 0.4885], ["Si", 0.3333, 0.8333, 0.4885], ["Si", 0.1667, 1.0, 0.4885], ["Si", 0.3333, 0.3333, 0.4885], ["Si", 0.5, 0.6667, 0.4885], ["Si", 0.5, 0.1667, 0.4885], ["Si", 0.6667, 0.5, 0.4885], ["Si", 0.8333, 0.8333, 0.4885], ["Si", 0.6667, 1.0, 0.4885], ["Si", 0.8333, 0.3333, 0.4885], ["Si", 0.0, 0.6667, 0.4885], ["Si", 0.0, 0.1667, 0.4885], ["C", 0.1667, 0.6667, 0.4747], ["C", 0.3333, 0.0, 0.4747], ["C", 0.1667, 0.1667, 0.4747], ["C", 0.3333, 0.5, 0.4747], ["C", 0.5, 0.8333, 0.4747], ["C", 0.5, 0.3333, 0.4747], ["C", 0.6667, 0.6667, 0.4747], ["C", 0.8333, 0.0, 0.4747], ["C", 0.6667, 0.1667, 0.4747], ["C", 0.8333, 0.5, 0.4747], ["C", 0.0, 0.8333, 0.4747], ["C", 0.0, 0.3333, 0.4747], ["Si", 0.1667, 0.6667, 0.4335], ["Si", 0.3333, 0.0, 0.4335], ["Si", 0.1667, 0.1667, 0.4335], ["Si", 0.3333, 0.5, 0.4335], ["Si", 0.5, 0.8333, 0.4335], ["Si", 0.5, 0.3333, 0.4335], ["Si", 0.6667, 0.6667, 0.4335], ["Si", 0.8333, 0.0, 0.4335], ["Si", 0.6667, 0.1667, 0.4335], ["Si", 0.8333, 0.5, 0.4335], ["Si", 0.0, 0.8333, 0.4335], ["Si", 0.0, 0.3333, 0.4335], ["C", 1.0, 0.5, 0.4199], ["C", 0.1667, 0.8333, 0.4199], ["C", 0.0, 0.0, 0.4199], ["C", 0.1667, 0.3333, 0.4199], ["C", 0.3333, 0.6667, 0.4199], ["C", 0.3333, 0.1667, 0.4199], ["C", 0.5, 0.5, 0.4199], ["C", 0.6667, 0.8333, 0.4199], ["C", 0.5, 1.0, 0.4199], ["C", 0.6667, 0.3333, 0.4199], ["C", 0.8333, 0.6667, 0.4199], ["C", 0.8333, 0.1667, 0.4199], ["Si", 1.0, 0.5, 0.3785], ["Si", 0.1667, 0.8333, 0.3785], ["Si", 0.0, 0.0, 0.3785], ["Si", 0.1667, 0.3333, 0.3785], ["Si", 0.3333, 0.6667, 0.3785], ["Si", 0.3333, 0.1667, 0.3785], ["Si", 0.5, 0.5, 0.3785], ["Si", 0.6667, 0.8333, 0.3785], ["Si", 0.5, 1.0, 0.3785], ["Si", 0.6667, 0.3333, 0.3785], ["Si", 0.8333, 0.6667, 0.3785], ["Si", 0.8333, 0.1667, 0.3785], ["C", 0.1667, 0.6667, 0.3648], ["C", 0.3333, 0.0, 0.3648], ["C", 0.1667, 0.1667, 0.3648], ["C", 0.3333, 0.5, 0.3648], ["C", 0.5, 0.8333, 0.3648], ["C", 0.5, 0.3333, 0.3648], ["C", 0.6667, 0.6667, 0.3648], ["C", 0.8333, 0.0, 0.3648], ["C", 0.6667, 0.1667, 0.3648], ["C", 0.8333, 0.5, 0.3648], ["C", 0.0, 0.8333, 0.3648], ["C", 0.0, 0.3333, 0.3648], ["H", 0.1667, 0.6667, 0.3414], ["H", 0.3333, 0.0, 0.3414], ["H", 0.1667, 0.1667, 0.3414], ["H", 0.3333, 0.5, 0.3414], ["H", 0.5, 0.8333, 0.3414], ["H", 0.5, 0.3333, 0.3414], ["H", 0.6667, 0.6667, 0.3414], ["H", 0.8333, 0.0, 0.3414], ["H", 0.6667, 0.1667, 0.3414], ["H", 0.8333, 0.5, 0.3414], ["H", 0.0, 0.8333, 0.3414], ["H", 0.0, 0.3333, 0.3414], ["Si", 0.0102, 0.4988, 0.9987], ["Si", 0.1653, 0.8254, 0.9977], ["Si", 0.0027, 0.0045, 0.9996], ["Si", 0.1734, 0.3351, 0.004], ["Si", 0.3384, 0.6641, 0.0016], ["Si", 0.3342, 0.165, 0.9992], ["Si", 0.5006, 0.4992, 0.0011], ["Si", 0.6706, 0.8332, 0.0004], ["Si", 0.4977, 0.9947, 0.9981], ["Si", 0.6674, 0.3319, 0.9988], ["Si", 0.8321, 0.6642, 0.9992], ["Si", 0.8371, 0.1672, 0.9997], ["C", 0.17, 0.6656, 0.0137], ["C", 0.3316, 0.9953, 0.0122], ["C", 0.1692, 0.1653, 0.0144], ["C", 0.3376, 0.4998, 0.0159], ["C", 0.503, 0.8335, 0.0137], ["C", 0.5021, 0.3314, 0.0136], ["C", 0.669, 0.6658, 0.0143], ["C", 0.8365, 0.0014, 0.0138], ["C", 0.667, 0.1647, 0.0116], ["C", 0.8384, 0.4986, 0.0117], ["C", 0.0008, 0.8334, 0.0112], ["C", 0.0023, 0.3324, 0.0146], ["Si", 0.1671, 0.6667, 0.0547], ["Si", 0.3327, 0.9985, 0.054], ["Si", 0.1669, 0.1658, 0.0553], ["Si", 0.3345, 0.5002, 0.056], ["Si", 0.5003, 0.8337, 0.0548], ["Si", 0.5004, 0.3327, 0.0547], ["Si", 0.6671, 0.6665, 0.055], ["Si", 0.8341, 0.0005, 0.0549], ["Si", 0.6663, 0.1662, 0.0541], ["Si", 0.8343, 0.4995, 0.0541], ["Si", 0.0, 0.8335, 0.0541], ["Si", 0.9998, 0.3333, 0.0553], ["C", 0.1667, 0.5, 0.0686], ["C", 0.3333, 0.8333, 0.0686], ["C", 0.1667, 1.0, 0.0686], ["C", 0.3333, 0.3333, 0.0686], ["C", 0.5, 0.6667, 0.0686], ["C", 0.5, 0.1667, 0.0686], ["C", 0.6667, 0.5, 0.0686], ["C", 0.8333, 0.8333, 0.0686], ["C", 0.6667, 1.0, 0.0686], ["C", 0.8333, 0.3333, 0.0686], ["C", 0.0, 0.6667, 0.0686], ["C", 0.0, 0.1667, 0.0686], ["Si", 0.1667, 0.5, 0.11], ["Si", 0.3333, 0.8333, 0.11], ["Si", 0.1667, 1.0, 0.11], ["Si", 0.3333, 0.3333, 0.11], ["Si", 0.5, 0.6667, 0.11], ["Si", 0.5, 0.1667, 0.11], ["Si", 0.6667, 0.5, 0.11], ["Si", 0.8333, 0.8333, 0.11], ["Si", 0.6667, 1.0, 0.11], ["Si", 0.8333, 0.3333, 0.11], ["Si", 0.0, 0.6667, 0.11], ["Si", 0.0, 0.1667, 0.11], ["C", 0.1667, 0.6667, 0.1238], ["C", 0.3333, 0.0, 0.1238], ["C", 0.1667, 0.1667, 0.1238], ["C", 0.3333, 0.5, 0.1238], ["C", 0.5, 0.8333, 0.1238], ["C", 0.5, 0.3333, 0.1238], ["C", 0.6667, 0.6667, 0.1238], ["C", 0.8333, 0.0, 0.1238], ["C", 0.6667, 0.1667, 0.1238], ["C", 0.8333, 0.5, 0.1238], ["C", 0.0, 0.8333, 0.1238], ["C", 0.0, 0.3333, 0.1238], ["Si", 0.1667, 0.6667, 0.165], ["Si", 0.3333, 0.0, 0.165], ["Si", 0.1667, 0.1667, 0.165], ["Si", 0.3333, 0.5, 0.165], ["Si", 0.5, 0.8333, 0.165], ["Si", 0.5, 0.3333, 0.165], ["Si", 0.6667, 0.6667, 0.165], ["Si", 0.8333, 0.0, 0.165], ["Si", 0.6667, 0.1667, 0.165], ["Si", 0.8333, 0.5, 0.165], ["Si", 0.0, 0.8333, 0.165], ["Si", 0.0, 0.3333, 0.165], ["C", 1.0, 0.5, 0.1786], ["C", 0.1667, 0.8333, 0.1786], ["C", 0.0, 0.0, 0.1786], ["C", 0.1667, 0.3333, 0.1786], ["C", 0.3333, 0.6667, 0.1786], ["C", 0.3333, 0.1667, 0.1786], ["C", 0.5, 0.5, 0.1786], ["C", 0.6667, 0.8333, 0.1786], ["C", 0.5, 1.0, 0.1786], ["C", 0.6667, 0.3333, 0.1786], ["C", 0.8333, 0.6667, 0.1786], ["C", 0.8333, 0.1667, 0.1786], ["Si", 1.0, 0.5, 0.22], ["Si", 0.1667, 0.8333, 0.22], ["Si", 0.0, 0.0, 0.22], ["Si", 0.1667, 0.3333, 0.22], ["Si", 0.3333, 0.6667, 0.22], ["Si", 0.3333, 0.1667, 0.22], ["Si", 0.5, 0.5, 0.22], ["Si", 0.6667, 0.8333, 0.22], ["Si", 0.5, 1.0, 0.22], ["Si", 0.6667, 0.3333, 0.22], ["Si", 0.8333, 0.6667, 0.22], ["Si", 0.8333, 0.1667, 0.22], ["C", 0.1667, 0.6667, 0.2337], ["C", 0.3333, 0.0, 0.2337], ["C", 0.1667, 0.1667, 0.2337], ["C", 0.3333, 0.5, 0.2337], ["C", 0.5, 0.8333, 0.2337], ["C", 0.5, 0.3333, 0.2337], ["C", 0.6667, 0.6667, 0.2337], ["C", 0.8333, 0.0, 0.2337], ["C", 0.6667, 0.1667, 0.2337], ["C", 0.8333, 0.5, 0.2337], ["C", 0.0, 0.8333, 0.2337], ["C", 0.0, 0.3333, 0.2337], ["H", 0.1667, 0.6667, 0.2571], ["H", 0.3333, 0.0, 0.2571], ["H", 0.1667, 0.1667, 0.2571], ["H", 0.3333, 0.5, 0.2571], ["H", 0.5, 0.8333, 0.2571], ["H", 0.5, 0.3333, 0.2571], ["H", 0.6667, 0.6667, 0.2571], ["H", 0.8333, 0.0, 0.2571], ["H", 0.6667, 0.1667, 0.2571], ["H", 0.8333, 0.5, 0.2571], ["H", 0.0, 0.8333, 0.2571], ["H", 0.0, 0.3333, 0.2571], ["O", 0.329, 0.6643, 0.6365], ["Pr", 0.2214, 0.9636, 0.8601], ["O", 0.6669, 0.8212, 0.6343], ["Pr", 0.2753, 0.5791, 0.7777], ["O", 0.4581, 0.4354, 0.8131], ["Al", 0.8345, 0.5198, 0.6489], ["O", 0.069, 0.038, 0.8916], ["O", 0.5004, 0.9973, 0.7029], ["O", 0.6039, 0.6578, 0.8592], ["O", 0.0219, 0.5964, 0.9078], ["O", 0.7918, 0.058, 0.6895], ["O", 0.8607, 0.5559, 0.6858], ["Pr", 0.0693, 0.6004, 0.7191], ["O", 0.9098, 0.7267, 0.7355], ["O", 0.3427, 0.1702, 0.6331], ["O", 0.6358, 0.484, 0.9121], ["Pr", 0.5461, 0.8376, 0.9298], ["Pr", 0.9412, 0.1967, 0.7269], ["O", 0.9479, 0.1587, 0.8616], ["O", 0.7158, 0.2629, 0.7264], ["O", 0.1427, 0.7965, 0.9619], ["Pr", 0.6791, 0.172, 0.6735], ["N", 0.4432, 0.0978, 0.7617], ["O", 0.6218, 0.0146, 0.8423], ["O", 0.0092, 0.5687, 0.8354], ["Pr", 0.8557, 0.3495, 0.9219], ["O", 0.1822, 0.426, 0.8187], ["O", 0.28, 0.6432, 0.9174], ["Al", 0.4349, 0.8779, 0.8344], ["O", 0.1978, 0.7477, 0.7664], ["O", 0.7346, 0.4666, 0.7714], ["N", 0.0844, 0.0887, 0.7178], ["O", 0.8448, 0.1956, 0.6344], ["Pr", 0.6685, 0.9133, 0.7902], ["Pr", 0.5817, 0.5541, 0.7582], ["Al", 0.8064, 0.6698, 0.7029], ["O", 0.3311, 0.1636, 0.964], ["O", 0.3399, 0.6455, 0.9665], ["O", 0.8319, 0.6718, 0.6323], ["Pr", 0.5341, 0.2355, 0.8117], ["O", 0.815, 0.6499, 0.9628], ["Al", 0.0059, 0.3399, 0.6502], ["Pr", 0.1829, 0.5567, 0.8691], ["O", 0.6807, 0.8392, 0.9655], ["O", 0.2281, 0.9015, 0.9113], ["O", 0.9785, 0.4901, 0.6346], ["O", 0.4877, 0.4846, 0.635], ["Pr", 0.9444, 0.6761, 0.7937], ["O", 0.333, 0.4133, 0.7516], ["Al", 0.0248, 0.1974, 0.9497], ["Pr", 0.9719, 0.8447, 0.9274], ["Al", 0.4822, 0.3272, 0.6501], ["O", 0.8606, 0.8293, 0.6833], ["O", 0.8607, 0.1805, 0.9637], ["Pr", 0.8486, 0.9145, 0.8568], ["O", 0.1622, 0.8829, 0.7027], ["O", 0.3911, 0.2917, 0.6841], ["O", 0.0096, 0.0301, 0.9627], ["Al", 0.5731, 0.0894, 0.7379], ["O", 0.3486, 0.9612, 0.8148], ["N", 0.9971, 0.4327, 0.757], ["N", 0.1584, 0.3272, 0.6378], ["O", 0.6654, 0.3439, 0.9617], ["Al", 0.6198, 0.5808, 0.8271], ["N", 0.0719, 0.3177, 0.9176], ["O", 0.5283, 0.7349, 0.7553], ["N", 0.8012, 0.3308, 0.8689], ["O", 0.0287, 0.382, 0.6875], ["O", 0.97, 0.9782, 0.632], ["Al", 0.1747, 0.728, 0.9274], ["O", 0.232, 0.1645, 0.8207], ["Al", 0.0586, 0.9115, 0.732], ["Pr", 0.3194, 0.2074, 0.7358], ["O", 0.505, 0.0067, 0.6363], ["Al", 0.65, 0.4988, 0.9493], ["Al", 0.6401, 0.1453, 0.8711], ["O", 0.6931, 0.0185, 0.7455], ["Pr", 0.9233, 0.2857, 0.8231], ["N", 0.126, 0.9624, 0.7701], ["Al", 0.1976, 0.4924, 0.9451], ["Al", 0.2828, 0.3437, 0.8305], ["Pr", 0.3257, 0.4905, 0.6728], ["Al", 0.8525, 0.5195, 0.8582], ["O", 0.441, 0.754, 0.8113], ["O", 0.7421, 0.8052, 0.9067], ["O", 0.3189, 0.7997, 0.8636], ["Pr", 0.4374, 0.1198, 0.927], ["O", 0.1786, 0.3404, 0.968], ["O", 0.8637, 0.6801, 0.8764], ["O", 0.6223, 0.6101, 0.7081], ["O", 0.7221, 0.4943, 0.8312], ["O", 0.4896, 0.9855, 0.9621], ["Pr", 0.6053, 0.835, 0.7093], ["Al", 0.2844, 0.9355, 0.7769], ["Al", 0.0942, 0.219, 0.886], ["O", 0.3173, 0.6704, 0.7001], ["O", 0.0149, 0.8832, 0.828], ["Al", 0.7985, 0.3515, 0.7608], ["O", 0.039, 0.495, 0.9629], ["N", 0.6633, 0.3552, 0.6383], ["Pr", 0.1397, 0.0557, 0.6694], ["O", 0.4709, 0.1437, 0.866], ["O", 0.5058, 0.5, 0.9656], ["O", 0.7321, 0.2234, 0.7907], ["O", 0.9238, 0.0615, 0.802], ["O", 0.1568, 0.8497, 0.6349], ["Al", 0.0741, 0.0305, 0.8019], ["Pr", 0.3171, 0.8434, 0.6686], ["Al", 0.689, 0.6339, 0.8897], ["O", 0.2534, 0.3524, 0.8683], ["O", 0.6312, 0.0837, 0.9077], ["O", 0.7179, 0.7151, 0.8001], ["Al", 0.8203, 0.8258, 0.6475]]}, "definitions": "The barrier for holes is the channel's valence edge less the insulator's, and that for electrons is the insulator's conduction edge less the channel's. By our own rule, the glass's valence edge passes over one filled level for every 20 anions, which in oxides usually puts it 0.2 to 0.7 eV under the highest, and with nitrogen can put it further. Its conduction edge passes over up to as many empty levels that are spread over fewer than ten atoms.", "run_times": ["r²SCAN and HSE06 on the channel's crystal in our DFT code (8 atoms): 8 s on 16 vCPUs (Intel Xeon).", "melt, quench and vibrations of the glass with PET-MAD, 6 runs (107 atoms): 2,392 to 2,461 s each on 4 vCPUs (AMD EPYC).", "r²SCAN relaxation of the glass in our DFT code, 6 runs (107 atoms): 194 to 484 s each on 16 vCPUs (AMD EPYC, Intel Xeon).", "levels of the glass in our DFT code, once with HSE06 and twice with dielectric-dependent PBE0, 6 runs (107 atoms): 194 to 352 s each on 16 vCPUs (AMD EPYC).", "melt and quench of the insulator on the channel with PET-MAD, 10 runs (281 atoms): 1,288 to 14,490 s each on 16 vCPUs (AMD EPYC).", "r²SCAN relaxation of the stack in our DFT code, 10 runs (377 atoms): 204 to 873 s each on 16 vCPUs (AMD EPYC, Intel Xeon)."]}